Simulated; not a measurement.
{"formula": "Y2PoS2", "space_group": "P-3m1", "property": "effective masses", "method": {"name": "r²SCAN+rVV10 without spin–orbit coupling or phonons, as the bare bands' conductivity masses, averaged over each edge's carriers at 300 K", "program": "The DFT code and BoltzTraP2 26.3.1", "known_error": "Without spin–orbit coupling, masses in compounds of Tl, Pb, Bi, Po or At can be far off, and in our tests on two lead chalcogenides were about four times the measured ones or more."}, "notes": ["A carrier's mass is the harmonic mean over directions.", "The distance to the next band is the least at one k-point, among the states within 0.1 eV of the edge.", "Spin–orbit coupling on its heavy atoms can change the masses markedly.", "The remaining notes are on the crystal's structure and ground state.", "Nearly all the compounds of Po from which the hull is built are copies of like elements' compounds, so a missing competing phase is likelier than usual.", "Without spin–orbit coupling, the gap in r²SCAN+rVV10 of a compound of Pb, Bi or Po can be far wider than the real one, as it is in PbTe and Bi₂Te₃.", "With spin–orbit coupling a gap in r²SCAN+rVV10 is usually too narrow, so it needn't be nearer the real one than the gap without."], "caution": "Some of these results are doubtful; see the notes after them.", "values": {"electron_mass_mₑ": 0.6, "electron_masses_by_direction_mₑ": {"in the ab plane": 0.52, "along c": 0.82}, "electron_density_of_states_mass_mₑ": 0.94, "effective_density_of_conduction_states_at_300_K_per_cm3": 2.3e+19, "conduction_bottom_at": "K", "distance_to_the_next_conduction_band_eV": 1.27, "hole_mass_mₑ": 0.8, "hole_masses_by_direction_mₑ": {"in the ab plane": 0.64, "along c": 1.6}, "hole_density_of_states_mass_mₑ": 1.1, "effective_density_of_valence_states_at_300_K_per_cm3": 3e+19, "valence_top_at": "Γ", "distance_to_the_next_valence_band_eV": 0.0}, "structure": {"cell": {"a": 4.496, "c": 7.737}, "sites": [["Y", "2d", "1/3", "2/3", 0.2745], ["Po", "1a", 0, 0, 0], ["S", "2d", "1/3", "2/3", 0.634]], "relaxed_in": "r²SCAN+rVV10", "starting_structure": "a guess, made by putting other elements into another crystal's structure, with its cell estimated from like compounds, by learned potentials and a fit to DFT's volumes"}, "ground_state": {"method": "r²SCAN+rVV10", "program": "dft", "energy_above_hull_meV_per_atom": 15, "magnetic_order": "none"}, "notes_on_the_results": {"notes": ["With spin–orbit coupling the valence top is at A, so the holes' masses may differ from these."]}, "run_times": {"this_property": ["r²SCAN+rVV10 single point with band energies, 2 runs (5 atoms, 75 k-points): 10 s (bands at 54 k-points) and 10 s (bands at 179 k-points) on 4 vCPUs (Intel Xeon).", "r²SCAN+rVV10 single point with band energies, 4 runs (5 atoms, 75 k-points): from 4 s (bands at 263 k-points) to 8 s (bands at 320 k-points) on 16 vCPUs (Intel Xeon), summing to 23 s.", "BoltzTraP2, band interpolation and Boltzmann transport (5 atoms, 4 bands, 707 irreducible k-points): 29 s on 4 vCPUs (Intel Xeon).", "Together these used 9.4 vCPU-minutes."]}}